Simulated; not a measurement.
{"fragment": "SiH3SiHSiH3", "formula": "Si3H7", "covered_by": "Si*, 12 in the cell, or 8.8 a nm²", "face": "C54-TiSi₂(111)", "about": "Part of a network of reactions for the thermal atomic layer deposition of TiSi2 on itself. The slab was cut from the crystal at rev-vdW-DF2's lattice (a = 4.805, b = 8.267, c = 8.541 Å), and is 6.9 Å thick, with its lowest 42% of atoms held and Si outermost. In rev-vdW-DF2 it had the lowest surface energy of 26 endings of 9 low-index faces that aren't polar, each in its smallest cell, at chemical potentials midway between those of the film's equilibria with its two neighbouring solids. In rev-vdW-DF2's tests of this slab with Cl, CO and an adatom, a finer k-mesh than the energies' moved an energy of adsorption by up to 0.01 eV (1.1%), a wider cell (where the site was the same) by 0.006 eV (0.5%), and more held layers by 0.04 eV (3.5%), where the percentages are of those energies' mean size. The film is taken to be this form of the crystal, though it may grow in another, or be amorphous.", "method": "Plane-wave PAW DFT in our DFT code. rev-vdW-DF2 made the structures and vibrations, from starts that learned potentials proposed, and r²SCAN+rVV10, optB88-vdW and RPBE are single points on those structures. optB88-vdW is close kin to rev-vdW-DF2, so their agreement shows little. RPBE has no dispersion, so it binds large fragments too weakly, to the slab and to each other. A star marks what is adsorbed. Energies are electronic, with no zero-point energy unless they say so. PET-MAD ran with D3 dispersion. The slab is Ti24Si48, with its lowest 30 atoms held, in a cell of 1.36 nm² by 25 Å, with a dipole correction. Its k-mesh is 2×2 shifted for structures and 3×3 for energies, which are extrapolated from a Gaussian smearing of 0.2 eV. Each energy had a search for lower electronic states. rev-vdW-DF2's also tested for a magnet, and the other methods have spin only where it found one. In a bond or a structure the slab's atoms are marked (s) and the layer's (l), and z is from the slab's highest atom under the layer alone. Atoms count as bonded within 1.22 times the sum of their covalent radii plus 0.1 Å, and hollows of different stacking aren't told apart. Wavenumbers are with the slab held still, so by the reduced mass the stretch of a bond to one of its atoms is too low, by up to about half where that atom is much the lighter. The layer is held still too, so the stretch of a heavy atom's bond to one of its light atoms can be several times too low. The layer serves as the surface. Its atoms stay near their places in the lowest arrangement found in which all touch the slab, and none of the slab's moves by over about 1.8 Å. Each energy is taken against that layer alone. Whatever the equation names is added to the whole layer. Whether such a layer would form, or last at a process's temperature, isn't tested here.", "the_layer_alone_in_rev-vdW-DF2": {"copies_by_their_bonds": {"Si to 4 Si and 2 Ti": 6, "Si to 2 Si and 1 Ti": 6}, "contacts_of_bonding_length_between_copies": {"Si–Si": 12}, "it_rebuilds_the_face": "It moves atoms of the slab by up to about 1.2 Å."}, "known_errors": ["Against 9 binding energies of H, O and small molecules on Ru, Rh and Ir, derived from measurements, the mean absolute error was 0.33 eV (29% of the mean size) in rev-vdW-DF2, 0.49 (43%) in r²SCAN+rVV10, 0.33 (29%) in optB88-vdW and 0.29 (25%) in RPBE. In rev-vdW-DF2, all of them were too strong. RPBE's error is mostly that of NH₃ and two alkanes, which it binds too weakly or not at all. In rev-vdW-DF2, 7 differences between them of over 0.2 eV (0.61 on average) were 25% off, and 100% had the right sign. So rev-vdW-DF2 missed our pass mark (0.2 eV and 25%, with differences under 50% off and 85% right in sign). Trends between faces are barely tested. No measured case had a halogen, a precursor or a large ligand, or was on Mo or a compound.", "That check is of clean faces. Among spectators only two values were checked, water's binding among O on Ru and CO's barrier to burning among O on Rh (with 0.44 of a layer, against the measured 0.5), and the mean absolute error was 0.18 eV (20% of the mean size) in rev-vdW-DF2, 0.33 (37%) in r²SCAN+rVV10, 0.18 (21%) in optB88-vdW and 0.27 (30%) in RPBE. These are too few for a pass.", "A lower arrangement may exist. A fragment that is no step's reactant has seldom had such a start.", "Of 161 random states and tops on covered faces, a search twice as long from another seed found one lower by over 0.1 eV for 29 (18%), by 1.12 eV at most, and only a higher one for 25. It found one for 1 of the 2 that had none.", "In 14 random cases with no spin in the narrower cells, VASP's r²SCAN+rVV10 gave the saddles' heights over their two ends within 0.008 eV of this program's on average (1.0% of their mean size), and 0.04 eV at worst."], "search": "The learned potential PET-MAD relaxed 112 starts, and then 64 changes to the lowest. Another learned potential relaxed the lowest again, with more starts. DFT relaxed 4 of the proposed structures.", "reaction": "3 SiH4(g) → SiH3SiHSiH3* + 2.5 H2(g)", "its_energy_eV": {"covered": {"rev-vdW-DF2": -0.85, "r²SCAN+rVV10": -0.86, "optB88-vdW": -0.85, "RPBE": 0.03, "range": "0.89 eV, 137% of their mean size (0.01 eV without RPBE)", "signs": "too near zero to tell"}, "clean": {"rev-vdW-DF2": -0.74, "r²SCAN+rVV10": -0.67, "optB88-vdW": -0.7, "RPBE": 0.26}}, "rise_from_the_clean_face_eV": {"rev-vdW-DF2": -0.11, "r²SCAN+rVV10": -0.19, "optB88-vdW": -0.16, "RPBE": -0.23, "range": "0.12 eV, 70% of their mean size (0.08 eV without RPBE)", "signs": "agree"}, "in_rev-vdW-DF2": {"bonded": "Si to 1 Si", "bonded_on_the_clean_face": "Si to 1 Si and 1 Ti", "bonds_to_the_slab_Å": {"Si5–Si(l)": [2.35]}, "own_bonds_Å": {"Si1–H2": 1.49, "Si1–H3": 1.5, "Si1–H4": 1.5, "Si1–Si5": 2.35, "Si5–H6": 1.5, "Si5–Si7": 2.35, "Si7–H8": 1.49, "Si7–H9": 1.5, "Si7–H10": 1.5}, "bader_charge_e": 0.19, "bader_charges_e": {"Si1": 2.0, "Si5": 0.68, "Si7": 2.0}, "work_function_eV": {"the_layer_alone": 5.03, "with_it": 4.74}, "wavenumbers_cm-1": "45 48 52 80 90 114 124 153 255 383 418 429 490 491 536 634 666 819 844 896 903 907 913 2104 2129 2139 2145 2151 2158 2160", "structure_Å": "Si1 0.00 0.00 3.86; H2 -0.76 -1.26 3.60; H3 -0.10 0.35 5.30; H4 -0.58 1.11 3.04; Si5 2.27 -0.32 3.32; H6 3.10 0.79 3.88; Si7 3.05 -2.41 4.06; H8 4.53 -2.49 3.89; H9 2.70 -2.61 5.50; H10 2.39 -3.48 3.25; Si(l) 2.51 -0.30 0.99"}, "run_times": ["a search for a fragment's layers with the learned potential PET-MAD (102 atoms): 2,171 s on 16 vCPUs (AMD EPYC).", "anneals by molecular dynamics, and relaxations with a learned potential, and not DFT (84 atoms): 143 s on one shared H100.", "relaxations with a learned potential, and not DFT, 2 runs (84 to 94 atoms): 1 to 19 s each on one shared H100.", "rev-vdW-DF2 relaxation of a slab in our DFT code, 6 runs (84 to 94 atoms): 62 to 538 s each on 16 vCPUs (AMD EPYC, Intel Xeon).", "rev-vdW-DF2 single point on a slab in our DFT code, with a search for lower electronic states, 4 runs (84 to 94 atoms): 19 to 457 s each on 16 vCPUs (AMD EPYC, Intel Xeon).", "a search for a fragment's poses with the learned potential PET-MAD (94 atoms): 357 s on 16 vCPUs (AMD EPYC).", "r²SCAN+rVV10 single point on a slab in our DFT code, with a search for lower electronic states, 2 runs (84 to 94 atoms): 125 to 312 s each on 16 vCPUs (AMD EPYC, Intel Xeon).", "optB88-vdW single point on a slab in our DFT code, with a search for lower electronic states, 2 runs (84 to 94 atoms): 37 to 71 s each on 16 vCPUs (AMD EPYC, Intel Xeon).", "RPBE single point on a slab in our DFT code, with a search for lower electronic states, 2 runs (84 to 94 atoms): 40 to 77 s each on 16 vCPUs (Intel Xeon).", "rev-vdW-DF2 force constants of an adsorbate by finite differences in our DFT code, 2 runs (94 atoms): 236 to 470 s each on 16 vCPUs (AMD EPYC, Intel Xeon)."]}